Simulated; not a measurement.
{"formula": "K4NaPa3S8", "space_group": "R-3m", "property": "relaxed structure and formation energy", "method": {"name": "r²SCAN+rVV10", "program": "dft", "known_error": "On compounds of Pa to Cm in our tests, with or without rVV10, it missed over 50 measured formation enthalpies by 0.07 to 0.08 eV per atom and 147 volumes by 2.2% on average. Its competing phases and elements may have used any of our builds. Put on one zero, their energies agreed within 0.13 meV per atom in nine of ten, but about one magnetic run in fifty ended in another state."}, "notes": ["A learned potential took the relaxation's first steps, and DFT finished it. No distortion of lower symmetry was looked for, except any that an order of spins or orbitals brings, so the crystal may be unstable against one.", "The values with spin–orbit coupling rest on a further run, with no atom moved and the spins started along c. All the others leave it out. With Pa to Cm we haven't tested the coupling's effect on the formation energy against measurement, and it can differ much between functionals and between programs.", "The hull is built from a list of measured and predicted phases of these elements, in the same method. Most of those were relaxed by a learned potential and then loosely by DFT, which in a few left the potential's cell as it was.", "In our tests the cohesive energies of Th to Cm missed by up to 1 eV per atom.", "The states at the Fermi level are averaged over about 0.1 eV.", "A label such as K1 counts that element's sites, in the structure's order.", "The formation energy is relative to bcc K, bcc Na, tetragonal Pa and orthorhombic S₈.", "Our list of phases has no other structure of this formula, so none was compared.", "Few compounds of Pa have been made, so a missing competing phase is likelier than usual.", "A partly filled 5f shell has several states in r²SCAN, and a calculation can end in one that is up to 0.1 eV per atom above the lowest, with another gap and another ranking of the magnetic orders.", "The moments on protactinium are the spins alone, without the orbital moment, which opposes the spin and is usually as large or larger. The real moments on protactinium, and their order, may be quite different, or they may vanish.", "Protactinium has no stable isotope, so this crystal is radioactive.", "r²SCAN puts the filled 5f levels of protactinium too high and the empty ones too low, which can close a gap, and then makes its magnetic order unreliable.", "r²SCAN+rVV10 can give a metal moments that are too large, or that the real one lacks, and can choose the wrong order."], "caution": "Some of these results are doubtful; see the notes after them.", "values": {"formation_energy_eV_per_atom": -1.757, "energy_above_hull_meV_per_atom": 35, "cohesive_energy_eV_per_atom": 4.88, "band_gap_eV": 0.0, "states_at_fermi_level_per_eV_per_atom": 0.37, "unenhanced_sommerfeld_coefficient_mJ_per_K2_per_mol_of_atoms": 0.87, "density_g_per_cm3": 4.47, "volume_Å3_per_atom": 26.23, "magnetic_order": "ferromagnetic", "kind_of_order_is_decided_in_this_method": false, "net_moment_μB_per_formula_unit": 4.0, "formation_energy_with_spin_orbit_eV_per_atom": -1.749, "band_gap_with_spin_orbit_eV": 0.0, "states_at_fermi_level_with_spin_orbit_per_eV_per_atom": 0.67, "dimensions_of_bonding": 3, "is_polar": false, "nearest_neighbours_Å": {"Pa–S": 2.75, "Na–S": 2.88, "K–S": 3.1}, "neighbours": {"K1": "6 S at 3.10 Å [KS₆ octahedron, angles 78 to 102°]", "K2": "6 S (2 at 3.18 and 4 at 3.22 Å) [KS₆ octahedron, angles 79 to 101°]", "Na": "6 S at 2.88 Å [NaS₆ octahedron, angles 85 to 95°]", "Pa": "6 S (4 at 2.75 and 2 at 2.80 Å) [PaS₆ octahedron, angles 86 to 94°]", "S1": "3 Pa at 2.80 Å and 3 K at 3.18 Å", "S2": "2 Pa at 2.75 Å, 1 Na at 2.88 Å and 3 K (1 at 3.10 and 2 at 3.22 Å)"}, "lowest_mixture_of_other_formulas": [{"formula": "K2PaS3", "space_group": "C2/m", "share_of_atoms": 0.688, "formation_energy_eV_per_atom": -1.804, "structure_is_from": "Alexandria"}, {"formula": "Na2PaS3", "space_group": "C2/m", "share_of_atoms": 0.188, "formation_energy_eV_per_atom": -1.742, "structure_is_by_analogy": true}, {"formula": "KPa2S3", "space_group": "P6_3/mmc", "share_of_atoms": 0.125, "formation_energy_eV_per_atom": -1.797, "structure_is_by_analogy": true}], "energy_above_that_mixture_meV_per_atom": 35}, "structure": {"cell": {"a": 8.145, "c": 21.912}, "sites": [["K", "3a", 0, 0, 0], ["K", "9e", 0.5, 0, 0], ["Na", "3b", 0, 0, 0.5], ["Pa", "9d", 0.5, 0, 0.5], ["S", "6c", 0, 0, 0.2356], ["S", "18h", 0.1593, 0.8407, 0.0976]], "relaxed_in": "r²SCAN+rVV10", "before_relaxation": {"source": "a calculated one from the Alexandria database", "space_group": "R-3m", "cell": {"a": 8.193, "c": 22.146}, "sites": [["K", "3a", 0, 0, 0], ["K", "9e", 0.5, 0, 0], ["Na", "3b", 0, 0, 0.5], ["Pa", "9d", 0.5, 0, 0.5], ["S", "6c", 0, 0, 0.2342], ["S", "18h", 0.1581, 0.8419, 0.0989]]}}, "notes_on_the_results": {"notes": ["Through its 6 S, Na shares edges with 6 Pa. Through its 6 S, Pa shares edges with 2 Na and 4 Pa. That count leaves out K.", "The magnetic order is undecided, since the lowest states are too close to rank with confidence.", "Spin–orbit coupling's change in the states at the Fermi level is so large that it may come from a sharp peak in the density of states, and is then unreliable."]}, "run_times": {"relaxation_and_ground_state": ["The learned potential PET-MAD, first guess at the structure, which DFT may not use (16 atoms): 14 s on 4 vCPUs (AMD EPYC).", "r²SCAN+rVV10 single point (16 atoms, 25 k-points, spin-polarised): 21 s on 4 vCPUs (Intel Xeon).", "r²SCAN+rVV10 single point, 13 runs: from 6 s (16 atoms, 128 k-points, spin-polarised, light settings) to 1.8 min (32 atoms, 256 k-points, spin-polarised) on 16 vCPUs, summing to 9.6 min.", "r²SCAN+rVV10 relaxation, 4 runs (spin-polarised): from 34 s (16 atoms, 100 k-points, 6 steps) to 2.2 min (32 atoms, 256 k-points, 5 steps) on 16 vCPUs (Intel Xeon), summing to 5.7 min.", "r²SCAN+rVV10 single point with band energies, 2 runs (16 atoms, 8×8×8 k-mesh, spin-polarised): 17 s (bands at 8 k-points) and 21 s (bands at 65 k-points) on 16 vCPUs (AMD EPYC).", "r²SCAN+rVV10 single point with density of states (16 atoms, 4×4×4 k-mesh, 8×8×8 k-mesh for the density of states, spin-polarised): 34 s on 16 vCPUs (Intel Xeon).", "r²SCAN+rVV10+SOC single point with density of states (16 atoms, 4×4×4 k-mesh, 8×8×8 k-mesh for the density of states): 2.1 min on 16 vCPUs (Intel Xeon).", "Together these used 5.0 vCPU-hours."]}}